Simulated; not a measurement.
{"formula": "Ti4RuZn3", "space_group": "P4/mmm", "property": "magnetic ground state among collinear orders", "method": {"name": "r²SCAN", "program": "dft", "known_error": "On metals with no moment on V to Ni or in an f shell in our tests, it told rightly whether a magnet has a net moment or is an antiferromagnet in 4 of 7, gave moments to 7 of 18 that have no magnetic order, and made weak magnets' moments several times too large. Its competing phases and elements may have used any of our builds. Put on one zero, their energies agreed within 0.13 meV per atom in nine of ten, but about one magnetic run in fifty ended in another state."}, "notes": ["The moments are spins alone, and a site's is that within a sphere whose radius is about 0.4 of its atom's shortest bond.", "A label such as Ti1 counts that element's sites, in the structure's order."], "caution": "Some of these results are doubtful; see the notes after them.", "values": {"magnetic_order": "antiferromagnetic", "kind_of_order_is_decided_in_this_method": false, "net_moment_μB_per_formula_unit": 0.0, "site_moments_μB": {"Ti1": [0.09, -0.09], "Ti2": [0.25, -0.25]}, "list_of_orders": [{"order": "the ground state's order (spins opposed in none of the Ti2–Ti2 pairs at 3.10 Å and all at 3.15 Å)", "energy_meV_per_magnetic_atom": -1.4}, {"order": "no moments", "energy_meV_per_magnetic_atom": 0}]}, "structure": {"cell": {"a": 3.1, "c": 12.503}, "sites": [["Ti", "2g", 0, 0, 0.1199], ["Ti", "2g", 0, 0, 0.3734], ["Ru", "1c", 0.5, 0.5, 0], ["Zn", "1d", 0.5, 0.5, 0.5], ["Zn", "2h", 0.5, 0.5, 0.2468]], "relaxed_in": "r²SCAN", "starting_structure": "a calculated one from the Alexandria database"}, "ground_state": {"method": "r²SCAN", "program": "dft", "energy_above_hull_meV_per_atom": 35}, "notes_on_the_results": {"notes": ["By their coarse meshes of k-points, the list's energies can be several meV off.", "The magnetic order is undecided, since the lowest states are too close to rank with confidence. The values are for one of them. Spins are parallel out to 3.10 Å, and opposed in all of the Ti2–Ti2 pairs at 3.17 Å and in none at 4.38 Å. The spins form alternating (001) layers, 3.2 to 9.3 Å apart. Only some starts reach its moments, and DFT often gives such a metal moments that the real one lacks, so this one's may not be real.", "This is the lowest state found from 14 collinear starts. The list's distances and energies, per magnetic atom, are from rougher runs with fewer k-points, on the structure relaxed from parallel spins. With the two compared states relaxed and with the full k-points, this state lies 1.5 meV per magnetic atom below the state without moments. The atoms that count as magnetic here are half of the Ti."]}}